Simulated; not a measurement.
{"title": "First ligand exchange, on α-cristobalite SiO₂(101) with 4.9 single silanols per nm²: Ge(OMe)₄ binds at O–H and loses OMe as MeOH", "sort": "first ligand exchange", "process": "Steps of this sort occur in a precursor's half-cycle of atomic layer deposition. These molecules and this surface are one of many combinations that were calculated for comparison, and need not be a working process.", "equation": "O–H* + Ge(OMe)₄ → O–Ge(OMe)₃* + MeOH", "notation": "A star marks what is bound to the surface. OMe is methoxo.", "surface": "α-cristobalite SiO₂(101) with 4.9 single silanols per nm²", "molecules": ["Ge(OMe)₄, tetramethoxygermane", "MeOH, methanol"], "series": [{"series": "on several surfaces: Ge(OMe)₄ binds at X–H and loses OMe as MeOH", "what_changes": "the surface", "here": "α-cristobalite SiO₂(101) with 4.9 single silanols per nm²"}, {"series": "on α-cristobalite SiO₂(101) with 4.9 single silanols per nm²: M(OMe)₄ binds at O–H and loses OMe as MeOH", "what_changes": "the central atom M", "here": "Ge"}, {"series": "on α-cristobalite SiO₂(101) with 4.9 single silanols per nm²: GeL₄ binds at O–H and loses L as HL", "what_changes": "the ligand L", "here": "OMe"}], "method": {"slab": "The slab was cut from the bulk crystal, with two sheets of tetrahedra. Its lowest layers are held at the bulk's places, and their cut bonds are capped with H. Its top was annealed with the learned potential PET-MAD-S 1.6, and r²SCAN+rVV10 then chose among several forms. The cell has r²SCAN+rVV10's own lattice constants. For this record DFT relaxed all but the 40 held atoms of the slab's 112 (Si₃₂H₁₆O₆₄), in a periodic cell of 12.86 by 12.86 Å at 99° (1.63 nm²) that is 27.5 Å high. Any DFT that went into making the slab beforehand, as for its lattice constants, was done in our DFT code, another plane-wave PAW code.", "dft": "Plane-wave PAW DFT in VASP 6.6.1, with a cutoff of 500 eV, the Γ point alone, Gaussian smearing of 0.01 eV and a dipole correction. Each gas is one molecule in a box, at the same cutoff. The PAW datasets are VASP's C_GW_new, Ge_d, H_GW, O_GW_new and Si, whose projectors are applied in real space on slabs. Structures were converged on r²SCAN+rVV10's own forces, to 0.03 eV/Å unless a doubt says otherwise, by our optimiser, in which a learned potential only chooses the next point. Each energy is then a single point from a fresh start, with its total moment held at a whole number. Where a closed shell on a slab had orbitals that polarise easily, or a narrow gap, a start with opposed moments was tried too, and a triplet if that won, if the gap was narrow or, in r²SCAN+rVV10, if one atom had filled and empty levels close together. A molecule with a small gap was tried at other total moments. Other methods began from r²SCAN+rVV10's moments, and on a slab kept an open shell's total. The lowest state is given, and that search can miss a lower one. The values in HSE06-D3(BJ), rev-vdW-DF2 and RPBE are such single points on r²SCAN+rVV10's structures, and not those methods' own minima or saddles. RPBE has no dispersion term, so can put a state that dispersion binds, as it does a large adsorbed molecule, far too high. Short launches in RPBE start each run, seed its spins, and print the charges of r²SCAN+rVV10's orbitals, which they then hold still. Their energies and forces, of which VASP can warn, aren't used.", "search": "Paths were searched with the potential PET-MAD (PET-MAD-S 1.6, learned from r²SCAN without spin), with D3(BJ) added. From 8 choices of reacting atoms it relaxed 224 poses with the bonds half made, tried to climb from 32 of them to saddles, and drove the bonds from 20 other starts, and found 49 paths, repeats included. The choices were of these sorts: at an OH bonded to one Si, with that group's own hydrogen; at an OH bonded to one Si, whose proton is passed on by an OH bonded to one Si. A second learned potential made 192 further searches for saddles and relaxed 200 poses of the adsorbed gas. The path that is given began as the second potential's proposal. 10 of the lowest paths were then tried in DFT. The record gives one that runs downhill from the gas if there is one, and otherwise the lowest, preferring those without side reactions. Each saddle has a negative curvature in DFT, and was followed down on both sides. A lower path, or another reaction altogether, may exist. Any barrier between the gas and the path's start wasn't searched for in DFT.", "clusters": "A value “on a cluster” is the slab's in HSE06-D3(BJ), plus the named method's less HSE06-D3(BJ)'s on C4H16GeO5Si, which is cut from each structure around the reacting atoms, with H on its 3 cut bonds. A gas is its own cluster. Those runs are PySCF's, all-electron and scalar-relativistic (X2C), with density fitting and no counterpoise correction. The functionals are in x2c-TZVPPall with added diffuse functions, and the VV10 and rVV10 terms are evaluated on densities that were converged without them. Whatever the cluster leaves out, such as most of a molecule's binding by dispersion, stays the hybrid's. As a test of the cut, the change from r²SCAN+rVV10 to HSE06-D3(BJ) in the barrier differs by 0.00 eV between cluster and slab, or 0% of that value. In six other cases, ωB97M-V's values on a cluster lay a mean 0.07 eV (6%) from its values on the whole slab in our DFT code, mostly binding more, and 0.19 eV (25%) for one adsorption.", "zero_point_terms": "They are harmonic, from the vibrations of 12 atoms at and around the reacting bonds, with all the others held. Each is for r²SCAN+rVV10's own states, and needn't suit a method whose value is between others. None is given for a value whose free molecule isn't wholly among those atoms. DFT's are from central differences of 0.03 Å, which soften the turning of an X–H, so that a free H₂'s or HF's reads up to about 200i cm⁻¹. "}, "known_errors": ["This sort of step missed our check against measurements. Against 4 measured apparent activation energies, of silanes with silica's OH and of water with Al–CH₃, with zero-point terms added, r²SCAN+rVV10 was off by 0.27 eV on average (31% of their mean size), and too low in 2. On the same structures the error was 0.26 eV (30%) in HSE06-D3(BJ), 0.28 eV (33%) in rev-vdW-DF2, 0.48 eV (56%) in RPBE. Of 5 differences over 0.3 eV between those cases, r²SCAN+rVV10 had the right sign in 3, and was off by 0.45 eV (55%) on average. One reference was measured in supercritical CO₂, and one is our slope through two measured rates. No barrier of a metal precursor, or on a nitride, was checked. As a rough test of energies, one molecule's ligand exchanges in r²SCAN+rVV10 released this share of a whole cycle's measured heat, which includes the film's condensation: 72% for Al₂O₃. These checks, and any counts of repeated searches, are from calculations in our DFT code, another code. On our DFT code's structures for 81 cases, VASP's barriers and energies differed from that code's by a mean 0.016 eV in r²SCAN+rVV10 (1.4% of their mean size), by 0.009 eV or less in HSE06-D3(BJ) and RPBE (under 1%), and by 0.031 eV in rev-vdW-DF2 (3%). In the 38 quickest of 64 cases that were repeated whole, r²SCAN+rVV10's values differed by a median 0.013 eV (1%). But three of those searches ended with another path or site, and had values up to fourfold, or 1.5 eV, apart.", "In 97 random steps of this kind, searched with one potential, a second search with twice the tries found a path more than 0.1 eV lower, or one with no barrier, in 16, where barriers averaged 0.9 eV. Three slower ones hadn't ended, and neither search can find a mechanism that wasn't among its routes.", "In our DFT code, a finer k-mesh moved barriers and reaction energies by under 0.01 eV on average (under 1%), and by 0.17 eV at most.", "Energies are electronic ones, extrapolated to no smearing, with no zero-point, thermal or entropy terms and no spin–orbit coupling. They hold for this slab and coverage, and the slab's size wasn't varied for this case."], "reacting_bonds": {"site_and_mechanism": "at an OH bonded to one Si, with that group's own hydrogen", "bonds_to_form": ["H109–O120", "Ge113–O105"], "bonds_to_break": ["O105–H109", "Ge113–O120"]}, "outcome": "One saddle was found on the path.", "values": [{"quantity": "barrier", "definition": "The energy of the saddle less that of the adsorbed complex. The path itself starts 0.20 eV above the latter, and no barrier between those two was calculated.", "eV": {"r²SCAN+rVV10": 0.79, "HSE06-D3(BJ)": 0.93, "rev-vdW-DF2": 0.79, "RPBE": 0.95, "ωB97M-V on a cluster": 0.96}, "agreement": "The slab's 3 methods with dispersion span 0.14 eV, or 18% of r²SCAN+rVV10's value.", "zero_point_term_to_add_eV": {"r²SCAN+rVV10": -0.07}}, {"quantity": "saddle's energy from the gas", "definition": "The energy of the saddle less that of the reactants apart. It's negative where the saddle lies below the gas's level.", "eV": {"r²SCAN+rVV10": -0.38, "HSE06-D3(BJ)": -0.27, "rev-vdW-DF2": -0.27, "RPBE": 0.87, "ωB97M-V on a cluster": -0.24}, "agreement": "The slab's 3 methods with dispersion agree on the sign, and span 0.11 eV, or 29% of r²SCAN+rVV10's value. RPBE, without dispersion, has the opposite sign to r²SCAN+rVV10."}, {"quantity": "reverse barrier", "definition": "The energy of the saddle less that of the path's end.", "eV": {"r²SCAN+rVV10": 0.98, "HSE06-D3(BJ)": 1.14, "rev-vdW-DF2": 0.95, "RPBE": 1.05, "ωB97M-V on a cluster": 1.17}, "agreement": "The slab's 3 methods with dispersion span 0.19 eV, or 19% of r²SCAN+rVV10's value.", "zero_point_term_to_add_eV": {"r²SCAN+rVV10": -0.11}}, {"quantity": "adsorption energy", "definition": "The energy of the adsorbed complex less that of the reactants apart. It's negative where the gas binds, before it reacts. Only places near the reacting sites were searched.", "eV": {"r²SCAN+rVV10": -1.17, "HSE06-D3(BJ)": -1.2, "rev-vdW-DF2": -1.06, "RPBE": -0.08, "ωB97M-V on a cluster": -1.19}, "agreement": "The slab's 3 methods with dispersion agree on the sign, and span 0.14 eV, or 12% of r²SCAN+rVV10's value. RPBE, without dispersion, has the same sign as r²SCAN+rVV10."}, {"quantity": "reaction energy", "definition": "The energy of the products apart less that of the reactants apart. It's negative where the step releases energy. The surface after was relaxed from this path's end, and may not be in its lowest form.", "eV": {"r²SCAN+rVV10": -0.77, "HSE06-D3(BJ)": -0.84, "rev-vdW-DF2": -0.68, "RPBE": -0.07, "ωB97M-V on a cluster": -0.84}, "agreement": "The slab's 3 methods with dispersion agree on the sign, and span 0.16 eV, or 21% of r²SCAN+rVV10's value. RPBE, without dispersion, has the same sign as r²SCAN+rVV10."}, {"quantity": "reaction energy to the lowest product found", "definition": "The same equation's energy, to the lowest product of a separate search over sites and conformers, which a learned potential proposed and DFT relaxed. No path to that product was calculated. This case's series take this value. Its route or site, before it relaxed: at an OH bonded to one Si, with that group's own hydrogen. In it O105 is bonded to Si81 and Ge113; Ge113 is bonded to O125, O105, O130 and O115.", "eV": {"r²SCAN+rVV10": -0.82, "HSE06-D3(BJ)": -0.92, "rev-vdW-DF2": -0.75, "RPBE": -0.13}, "agreement": "The slab's 3 methods with dispersion agree on the sign, and span 0.17 eV, or 21% of r²SCAN+rVV10's value. RPBE, without dispersion, has the same sign as r²SCAN+rVV10."}, {"quantity": "reaction energy before anything leaves", "definition": "The energy of the path's end less that of the reactants apart.", "eV": {"r²SCAN+rVV10": -1.36, "HSE06-D3(BJ)": -1.41, "rev-vdW-DF2": -1.23, "RPBE": -0.18, "ωB97M-V on a cluster": -1.41}, "agreement": "The slab's 3 methods with dispersion agree on the sign, and span 0.18 eV, or 13% of r²SCAN+rVV10's value. RPBE, without dispersion, has the same sign as r²SCAN+rVV10."}, {"quantity": "desorption energy of what leaves", "definition": "The energy of the products apart less that of the path's end. It includes the surface's relaxation afterwards, and no barrier to it was searched for.", "eV": {"r²SCAN+rVV10": 0.59, "HSE06-D3(BJ)": 0.57, "rev-vdW-DF2": 0.55, "RPBE": 0.11, "ωB97M-V on a cluster": 0.57}, "agreement": "The slab's 3 methods with dispersion agree on the sign, and span 0.04 eV, or 7% of r²SCAN+rVV10's value. RPBE, without dispersion, has the same sign as r²SCAN+rVV10.", "zero_point_term_to_add_eV": {"r²SCAN+rVV10": -0.06}}], "rate_constants": {"about": "log₁₀ of rates in s⁻¹ over one saddle at one site, by harmonic transition-state theory. Each takes its method's energies, and r²SCAN+rVV10's quantum vibrations of the atoms that the zero-point terms cover, with those under 50 cm⁻¹ raised to that. The spread is that of the methods with dispersion. It isn't the whole error, since tunnelling, other paths, anharmonic motion and the other atoms' entropy are left out. None is given where a barrier is too low for the theory, or from a molecule that the method binds by under 3kT. They haven't been checked against measurements, and aren't rates of growth or etching.", "tables": [{"of": "From the adsorbed complex over the saddle. The molecule can desorb instead, so this doesn't rank gases by how readily they react.", "rates": [{"celsius": 100, "log10_per_second": {"r²SCAN+rVV10": 2.4, "HSE06-D3(BJ)": 0.5, "rev-vdW-DF2": 2.4, "RPBE": null, "ωB97M-V on a cluster": 0.1}, "spread_in_decades": 2.3}, {"celsius": 200, "log10_per_second": {"r²SCAN+rVV10": 4.4, "HSE06-D3(BJ)": 2.9, "rev-vdW-DF2": 4.4, "RPBE": null, "ωB97M-V on a cluster": 2.6}, "spread_in_decades": 1.8}, {"celsius": 300, "log10_per_second": {"r²SCAN+rVV10": 5.7, "HSE06-D3(BJ)": 4.5, "rev-vdW-DF2": 5.7, "RPBE": null, "ωB97M-V on a cluster": 4.2}, "spread_in_decades": 1.5}, {"celsius": 400, "log10_per_second": {"r²SCAN+rVV10": 6.6, "HSE06-D3(BJ)": 5.6, "rev-vdW-DF2": 6.6, "RPBE": null, "ωB97M-V on a cluster": 5.4}, "spread_in_decades": 1.2}]}, {"of": "Backwards from the path's end over the saddle. The molecule can desorb instead, so this doesn't rank gases by how readily they react.", "rates": [{"celsius": 100, "log10_per_second": {"r²SCAN+rVV10": 0.2, "HSE06-D3(BJ)": -2.0, "rev-vdW-DF2": 0.6, "RPBE": null, "ωB97M-V on a cluster": -2.3}, "spread_in_decades": 2.9}, {"celsius": 200, "log10_per_second": {"r²SCAN+rVV10": 2.7, "HSE06-D3(BJ)": 1.0, "rev-vdW-DF2": 3.0, "RPBE": null, "ωB97M-V on a cluster": 0.7}, "spread_in_decades": 2.3}, {"celsius": 300, "log10_per_second": {"r²SCAN+rVV10": 4.4, "HSE06-D3(BJ)": 2.9, "rev-vdW-DF2": 4.6, "RPBE": null, "ωB97M-V on a cluster": 2.7}, "spread_in_decades": 1.9}, {"celsius": 400, "log10_per_second": {"r²SCAN+rVV10": 5.5, "HSE06-D3(BJ)": 4.3, "rev-vdW-DF2": 5.7, "RPBE": null, "ωB97M-V on a cluster": 4.1}, "spread_in_decades": 1.6}]}]}, "notes": ["Ge113–O120 parted between intermediate 1 and the path's end, along a rough scan that rose by 0.05 eV at most and stayed below the highest saddle.", "Where two minima follow each other on the path, the saddle between them wasn't located. They can differ in conformation or in bonding.", "HSE06-D3(BJ)'s exact exchange is on VASP's coarser grid (PRECFOCK = Fast). "], "states": {"about": "All of these are r²SCAN+rVV10's, unless a key names another method. An atom's number is its place in the cell, and a bonded neighbour is any atom within about 1.3 times the sum of the covalent radii, which at a saddle can be a mere contact. Energies count from the surface before the step, with any arriving gas far away. An imaginary wavenumber is from DFT's curvature along a direction that the optimiser's model gave, so its size is roughly a lower limit. Stiff vibrations are the harmonic ones above 1300 cm⁻¹, of the atoms around the reacting bonds alone. A slab's gap and edges are those of the whole thin slab at its k-points, surface states and underside included, so they aren't the material's own. Where a molecule has no bound empty level, its LUMO is a state of its box. The dipole is the whole cell's, and is positive where its positive end is on top. Bader's charges are from VASP's smooth valence density, in basins that critic2 found, and in tests lay up to 0.23 e from those of our DFT code (about 6% of Si's, and 10% of H's). ", "in_order": [{"state": "the surface before the step", "is": "a minimum", "lengths_Å": {"O105–H109": 0.96}, "stiff_vibrations_per_cm": [3773], "bonded_neighbours_Å": {"O105": "H109 0.96, Si81 1.63", "H109": "O105 0.96"}, "bader_charges_e": {"O105": -1.49, "H109": 0.69}, "gap_eV": {"r²SCAN+rVV10": 6.71, "HSE06-D3(BJ)": 7.75}, "band_edges_from_the_vacuum_eV": {"r²SCAN+rVV10": {"highest_filled": -8.31, "lowest_empty": -1.6}, "HSE06-D3(BJ)": {"highest_filled": -9.2, "lowest_empty": -1.45}}, "dipole_e_Å": -0.1}, {"state": "the arriving gas", "is": "a molecule of GeC₄H₁₂O₄", "lengths_Å": {"Ge113–O120": 1.76}, "stiff_vibrations_per_cm": [1462, 1484, 1492, 2994, 3062, 3096], "bonded_neighbours_Å": {"Ge113": "O125 1.76, O130 1.76, O115 1.76, O120 1.76", "O120": "C119 1.43, Ge113 1.76"}, "bader_charges_e": {"Ge113": 2.43, "O120": -1.18}, "homo_lumo_gap_eV": {"r²SCAN+rVV10": 6.09, "HSE06-D3(BJ)": 7.14}}, {"state": "the adsorbed complex", "is": "a minimum off the path, the lowest that was found with the gas whole, which may lie at another site", "energy_eV": -1.17, "lengths_Å": {"Ge113–O120": 1.76, "O115–H102": 1.72, "O120–H104": 1.73}, "stiff_vibrations_per_cm": [1464, 1479, 1486, 3020, 3102, 3123, 3795], "bonded_neighbours_Å": {"H102": "O98 0.98", "H104": "O100 0.98", "Ge113": "O125 1.75, O130 1.76, O115 1.76, O120 1.76", "O115": "C114 1.44, Ge113 1.76", "O120": "C119 1.44, Ge113 1.76"}, "bader_charges_e": {"H102": 0.71, "H104": 0.69, "Ge113": 2.43, "O115": -1.19, "O120": -1.18, "sum over the atoms from the gas": 0.07}, "gap_eV": {"r²SCAN+rVV10": 5.93, "HSE06-D3(BJ)": 7.2}, "dipole_e_Å": 0.72}, {"state": "the path's start", "is": "a minimum", "energy_eV": -0.97, "lengths_Å": {"H109–O120": 1.73, "Ge113–O105": 3.27, "O105–H109": 0.98, "Ge113–O120": 1.76}}, {"state": "the saddle", "is": "a saddle", "energy_eV": -0.38, "lengths_Å": {"H109–O120": 1.2, "Ge113–O105": 2.04, "O105–H109": 1.22, "Ge113–O120": 1.89}, "angles_deg": {"O105–H109–O120": 134, "Ge113–O120–H109": 82, "H109–O105–Ge113": 75, "O120–Ge113–O105": 69}, "imaginary_wavenumber_per_cm": 777, "stiff_vibrations_per_cm": [1461, 1485, 1489, 1893, 3028, 3119, 3152], "bonded_neighbours_Å": {"O105": "H109 1.22, Si81 1.62, Ge113 2.04", "H109": "O120 1.20, O105 1.22", "Ge113": "O130 1.78, O125 1.79, O115 1.79, O120 1.89, O105 2.04", "O120": "H109 1.20, C119 1.44, Ge113 1.89"}, "bader_charges_e": {"O105": -1.47, "H109": 0.65, "Ge113": 2.46, "O120": -1.18}, "gap_eV": {"r²SCAN+rVV10": 5.41, "HSE06-D3(BJ)": 6.67}, "dipole_e_Å": 0.52}, {"state": "intermediate 1", "is": "a minimum", "energy_eV": -1.07, "lengths_Å": {"H109–O120": 0.97, "Ge113–O105": 1.75, "O105–H109": 2.38, "Ge113–O120": 2.22}}, {"state": "the path's end", "is": "a minimum", "energy_eV": -1.36, "lengths_Å": {"H109–O120": 0.98, "Ge113–O105": 1.73, "O105–H109": 3.76, "Ge113–O120": 3.83}, "stiff_vibrations_per_cm": [1439, 1460, 1486, 1498, 2994, 3068, 3095, 3476], "bonded_neighbours_Å": {"O105": "Si81 1.62, Ge113 1.73", "H109": "O120 0.98", "Ge113": "O105 1.73, O125 1.75, O115 1.76, O130 1.77", "O120": "H109 0.98, C119 1.43"}, "bader_charges_e": {"O105": -1.44, "H109": 0.67, "Ge113": 2.46, "O120": -1.22}, "gap_eV": {"r²SCAN+rVV10": 5.58, "HSE06-D3(BJ)": 6.8}, "dipole_e_Å": 0.7}, {"state": "the surface after the step", "is": "a minimum", "lengths_Å": {"Ge113–O105": 1.74}, "bonded_neighbours_Å": {"O105": "Si81 1.62, Ge113 1.74", "Ge113": "O105 1.74, O125 1.75, O130 1.76, O115 1.76"}, "bader_charges_e": {"O105": -1.44, "Ge113": 2.46}, "gap_eV": {"r²SCAN+rVV10": 6.05, "HSE06-D3(BJ)": 7.24}, "band_edges_from_the_vacuum_eV": {"r²SCAN+rVV10": {"highest_filled": -7.29, "lowest_empty": -1.24}, "HSE06-D3(BJ)": {"highest_filled": -8.18, "lowest_empty": -0.94}}, "dipole_e_Å": 0.5}, {"state": "the leaving gas", "is": "a molecule of CH₄O", "lengths_Å": {"H109–O120": 0.96}, "stiff_vibrations_per_cm": [1367, 1466, 1487, 1500, 2982, 3036, 3112, 3803], "bonded_neighbours_Å": {"H109": "O120 0.96", "O120": "H109 0.96, C119 1.42"}, "bader_charges_e": {"H109": 0.61, "O120": -1.17}, "homo_lumo_gap_eV": {"r²SCAN+rVV10": 6.37, "HSE06-D3(BJ)": 7.05}}]}, "structures": {"about": "Positions in Å of the reacting groups and the atoms that hold them, with the vacuum along +z. The slab is periodic in its plane, so two bonded atoms may be printed a cell apart. The minima and saddles are r²SCAN+rVV10's.", "the path's start": "Si81 5.12 12.22 12.72; O105 4.99 11.32 14.08; H109 5.37 11.66 14.91; Ge113 3.76 12.91 16.66; C114 2.68 10.40 16.61; O115 2.57 11.74 16.11; H116 2.67 10.38 17.71; H117 1.81 9.85 16.24; H118 3.58 9.92 16.23; C119 6.16 11.81 17.57; O120 5.43 12.38 16.48; H121 5.98 12.37 18.49; H122 5.88 10.76 17.72; H123 7.22 11.86 17.31; C124 2.31 13.84 18.76; O125 3.57 13.29 18.36; H126 2.16 14.84 18.34; H127 2.32 13.90 19.85; H128 1.48 13.19 18.45; C129 4.47 15.28 15.45; O130 3.45 14.26 15.58; H131 4.82 15.61 16.43; H132 5.31 14.90 14.86; H133 4.02 16.11 14.92", "the saddle": "Si81 5.11 12.27 12.75; O105 5.01 11.52 14.18; H109 5.88 11.22 14.97; Ge113 4.09 11.45 16.00; C114 2.47 9.13 16.17; O115 3.20 10.05 15.32; H116 2.92 9.08 17.16; H117 1.43 9.44 16.25; H118 2.52 8.15 15.69; C119 6.42 9.92 16.80; O120 5.94 11.12 16.16; H121 6.15 9.96 17.85; H122 5.98 9.04 16.32; H123 7.50 9.90 16.67; C124 2.68 11.77 18.36; O125 3.87 11.29 17.76; H126 2.57 12.85 18.23; H127 2.73 11.54 19.43; H128 1.78 11.28 17.95; C129 4.08 14.18 15.79; O130 3.28 13.00 15.66; H131 4.48 14.28 16.81; H132 4.91 14.19 15.08; H133 3.43 15.04 15.58", "the path's end": "Si81 5.12 12.29 12.79; O105 4.94 11.64 14.26; H109 7.34 8.88 15.14; Ge113 4.00 12.04 15.66; C114 2.92 9.55 16.20; O115 2.64 10.94 15.91; H116 3.63 9.46 17.03; H117 1.97 9.09 16.48; H118 3.33 9.04 15.32; C119 6.49 8.72 16.91; O120 6.48 9.13 15.54; H121 5.99 9.50 17.49; H122 5.96 7.77 17.04; H123 7.52 8.62 17.28; C124 4.53 12.28 18.31; O125 5.10 11.98 17.03; H126 4.08 13.28 18.33; H127 5.34 12.23 19.03; H128 3.76 11.54 18.59; C129 4.05 14.75 15.43; O130 3.19 13.60 15.54; H131 4.83 14.73 16.19; H132 4.52 14.80 14.44; H133 3.43 15.63 15.56"}, "run_times": ["search for the step's paths with the learned potential PET-MAD and D3(BJ) (133 atoms): 5,036 s on 16 vCPUs (AMD EPYC).", "first guesses at the step's saddles with the learned potential PET-MAD and D3(BJ) (133 atoms): 660 s on 16 vCPUs (AMD EPYC).", "searches for saddles and their ends with a learned potential, and not DFT, 3 runs (133 atoms): 46 to 273 s each on one shared H100.", "relaxations with a learned potential, and not DFT, 2 runs (127 to 133 atoms): 49 to 61 s each on one shared H100.", "checks of the proposed structures with the learned potential PET-MAD and D3(BJ), 2 runs (133 atoms): 53 to 227 s each on 8 vCPUs (AMD EPYC, Intel Xeon).", "search for the lowest product with the learned potential PET-MAD and D3(BJ) (133 atoms): 866 s on 16 vCPUs (AMD EPYC).", "single points of a molecule or a capped cluster in HSE06-D3(BJ), ωB97M-V, r²SCAN+rVV10, in a triple-zeta basis, in PySCF, 4 runs (6 to 21 atoms): 18 to 140 s each on 8 vCPUs (AMD EPYC).", "single points of a molecule or a capped cluster in HSE06-D3(BJ), ωB97M-V, r²SCAN+rVV10, in a triple-zeta basis, in PySCF, 3 runs (27 atoms): 253 to 397 s each on 16 vCPUs (AMD EPYC)."]}